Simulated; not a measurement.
{"property": "capture of carriers at a defect's level", "host": "rutile SnO₂", "formula": "SnO2", "space_group": "P4_2/mnm", "defect": "N on a site of O", "symbol": "N_O", "level": "(+1/0)", "series": ["Capture at the levels of N_O in rutile SnO₂", "Capture at the (+1/0) level of N_O in rutile SnO₂, alone and with a neighbouring defect", "Capture at the (+1/0) level of defects on a site of O in rutile SnO₂", "Capture at the (+1/0) level of N on an anion's site, in several hosts"], "method": "Every value is calculated by DFT, and not measured, in our plane-wave PAW DFT code. Each is under its method's name: the screened hybrid HSE06; DD-r²SCAN, which is r²SCAN with a share of 1/ε∞ = 0.243 of unscreened exact exchange; the middle-range hybrid HISS; or plain r²SCAN, whose gap is too narrow. The cell has 120 sites, on r²SCAN's lattice, with one mean-value k-point and smooth cutoffs centred on 510 eV (HSE06 and HISS) and 540 eV (DD-r²SCAN and r²SCAN). Each charge's start came from a search of many sites, shapes and spins in r²SCAN and HSE06, on an earlier build. HSE06 relaxed those starts. To find two states that a downhill path joins, one charge's structure is then given the other charge and relaxed. Each method relaxed both states at those spins, and followed each along the line through the minima, with closed shells kept unpolarised. Lower electronic states were searched for at both minima's structures, and not at the other points. The points take a looser SCF tolerance than the default, which moved a test's energy by under 0.2 meV. Where the carrier leaves its orbital on the defect, the difference of the two curves is extended as a straight line. Levels have Kumagai and Oba's correction (Phys. Rev. B 89, 195205), and count from that method's own band edges. The ions beyond the cell are added, as a second vibration that a point charge displaces, to the relaxation energies, Huang–Rhys factors, light, barriers and cross-sections. Cross-sections follow Alkauskas, Yan and Van de Walle (Phys. Rev. B 90, 075202), on each method's anharmonic curves. All take HSE06's electron–phonon coupling with the bands within 26 meV of the edge, uncorrected for the cell's charge, and a point charge's Sommerfeld factor at HSE06's harmonic mean mass. That analysis is by our own code. There is no spin–orbit coupling, dispersion term, vibrational entropy or narrowing of the gap by vibrations.", "lab_check": {"result": "This kind missed most of the marks that were set before it was compared with measurements. Only its levels passed. The figures are HSE06's, mostly for Si, Ge and GaN, and no gate oxide or silicon nitride was checked.", "levels": "Passed in HSE06 and DD-r²SCAN, and missed in the other two. 55 of 57 were found, and missed by 0.13 eV on average (10% of the gap), and by up to 0.67. DD-r²SCAN's missed by 0.13, HISS's by 0.18 and r²SCAN's by 0.28. Differences within a host missed by 0.14 eV, which is 90% of their mean size, though those over 0.2 eV had the right sign in 93% of pairs. The only three in oxides (Ga₂O₃ and ZnO) were all about 0.4 eV too shallow (34 to 71% of their depth). HSE06's gaps of GaN and AlN are 8% too narrow, and the other hybrids' 5 to 16% too wide. Oxides' gaps may be further off.", "relaxation_energies": "Missed. 20 were too large by 0.17 eV on average (53% of the measured mean), as an offset and not a factor, and the other hybrids' were larger still. In GaN about 0.07 eV of that comes from how the measured ones are defined. Changes within a host were good to 28%, and those over 0.1 eV had the right sign in 96% of pairs. Ten phonon energies were 37% too low, largely as they leave out the ions beyond the cell.", "light": "Missed. All 16 energies were too low, by 0.45 eV on average (17%; DD-r²SCAN's missed by 12% and HISS's by 11%) and by up to 1.3 in ZnO, though changes over 0.2 eV within a host all had the right sign. Ten widths in GaN were within 11% on average, but their order was unreliable.", "cross_sections": "Missed badly. 30 of 44 got a value. The 16 that release under three times their relaxation energy were off by a median factor of 10, and by up to 10⁵. The other 14 were off by a median factor of about 6,000, and by up to 10¹⁰ or more, nearly all too low, as were all 7 at attractive centres.", "barriers": "Missed. The cross-sections' own had a value for only 11, which missed by 0.02 eV on average, or as much as their size. Of the 16 classical barriers on the curves, 8 were under 0.1 eV, and the rest were 0.12 to 2.3 eV. So a high barrier or a small cross-section here doesn't show that the real capture is slow."}, "known_error": "A random sample, of 69 levels of 25 defects, was repeated in HSE06 in a cell about twice as large, at one k-point. In gaps over 2 eV the levels moved by 0.3% of the gap on average, the relaxation energies by 1.5% of their mean and the barriers by 5% of theirs. In narrower gaps those were 1.3%, 7% and 27%, the last mostly in a few cases. Cross-sections typically moved under twofold, but at worst by over 10⁵ (in Ge). By the later, fuller set of those repeats, about one in nine distances between the minima, and one in seven Huang–Rhys factors, moved by 10% or more. Searching 26 crossings in all coordinates changed their barriers by about 20% of their mean, and lowered 5 by over 0.1 eV. In a small cell, VASP's HSE06 repeated 172 sums of the two relaxation energies to 0.3% of their mean in the wider gaps, and to 0.5% in the narrower. In one more it ended in another electronic state, and was 55% higher. A barrier that rests on an extended curve is rough. Searching 61 defects again, with three times the random moves, found a lower state at 7 of their 183 stable charges (4%).", "definitions": "Q is the mass-weighted distance along the straight line from the higher charge's minimum (x = 0) to the lower's (x = 1). A charge's relaxation energy is its energy at the other's structure above its own minimum. Its phonon energy is from the cell's curvature along Q about that minimum, and its Huang–Rhys factor counts the phonons in its relaxation. A barrier on the curves is the least classical energy at which the two states meet, with the carrier at its band's edge. Tunnelling or a crossing off the line can make a real activation energy far lower, and a repulsive centre's field adds to it. Marcus's is (released − λ)²/4λ, for the mean relaxation energy λ, where the two are within twofold. A capture is inverted if it releases more than the final charge's relaxation energy. Light's energies are vertical ones, between the level and that band's edge. They're given where they lie in the gap and both charges keep the carrier on the defect, and don't show that it glows. A width is at half height, for a Gaussian. It takes one vibration along the line for all those in the cell, and so is narrower than they would give wherever soft and stiff ones both take part. A cross-section is for direct capture by many phonons alone, into one final structure, and is the coefficient over √(3kT/m), with the density-of-states mass. It leaves out capture through excited or hydrogen-like states, other vibrations, Auger capture and light, so a real one can be far larger. The carrier is taken to be in its band, though many oxides trap holes by themselves. A host's atom between the sites, with an empty site beside it, has sometimes just swung aside by about 1 Å, with its bonds whole. A small v is a vacancy.", "notes_with_values_in_HSE06_unless_they_name_another_method": ["Some of these results are doubtful; see the notes after them."], "band_gap_eV": {"HSE06": 2.86, "DD-r²SCAN": 3.99, "HISS": 4.05, "r²SCAN": 1.78}, "level_above_valence_band_eV": {"HSE06": 0.32, "DD-r²SCAN": 0.91, "HISS": 0.95, "r²SCAN": -0.42}, "distance_between_the_minima_u½Å": {"HSE06": 3.0, "DD-r²SCAN": 3.19, "HISS": 3.39, "r²SCAN": 2.04}, "longest_move_of_an_atom_Å": {"HSE06": 0.19, "DD-r²SCAN": 0.21, "HISS": 0.22, "r²SCAN": 0.11}, "part_of_each_relaxation_energy_from_ions_beyond_the_cell_eV": 0.28, "states": [{"charge": 1, "net_spin_μB": 2, "structure_in_HSE06": "One N lies on a 3-fold site of O, with 3 Sn at 2.14 to 2.43 Å and 3 O at 2.73 to 2.74 Å.", "relaxation_is_a_rough_one_from_an_extended_curve_in": "HSE06", "relaxation_energy_eV": {"HSE06": 0.9, "DD-r²SCAN": 1.02, "HISS": 1.18}, "phonon_energy_meV": {"HSE06": 24, "DD-r²SCAN": 25, "HISS": 26}, "Huang_Rhys_factor": {"HSE06": 29.0, "DD-r²SCAN": 33.0, "HISS": 39.0}}, {"charge": 0, "net_spin_μB": 1, "structure_in_HSE06": "One N lies on a 3-fold site of O, with 3 Sn at 2.10 to 2.11 Å and 1 O at 2.66 Å.", "relaxation_energy_eV": {"HSE06": 1.33, "DD-r²SCAN": 1.49, "HISS": 1.63, "r²SCAN": 0.79}, "phonon_energy_meV": {"HSE06": 35, "DD-r²SCAN": 36, "HISS": 36}, "Huang_Rhys_factor": {"HSE06": 34.0, "DD-r²SCAN": 38.0, "HISS": 41.0}}], "electron_capture": {"reaction": "N_O(+1) + e⁻ → N_O(0)", "centre": "attractive", "energy_released_eV": {"HSE06": 2.54, "DD-r²SCAN": 3.08, "HISS": 3.1, "r²SCAN": 2.2}, "barrier_rests_on_an_extended_curve_in": "HSE06", "Marcus's_barrier_eV": {"HSE06": 0.45, "DD-r²SCAN": 0.66, "HISS": 0.51}, "emitted_light_eV": {"HSE06": 1.21, "DD-r²SCAN": 1.59, "HISS": 1.47, "r²SCAN": 1.41}, "its_width_at_0_K_eV": {"HSE06": 0.56, "DD-r²SCAN": 0.58, "HISS": 0.59}, "doubts_on_the_cross_section": "An attractive centre often captures much faster through its hydrogen-like states.", "direct_multiphonon_cross_section_at_300_K_cm²": {"HSE06": 9.9e-18, "DD-r²SCAN": 2.8e-19, "HISS": 1.3e-18}, "its_range_among_the_hybrids_in_decades": 1.5, "in_HSE06": {"coupling_eV_per_u½Å": 0.029, "coupling_taken_at": "N_O(+1)", "Sommerfeld_factor_at_300_K": 7.0, "coefficient_at_300_K_cm³_per_s": 2.4e-10, "cross_section_cm²": {"150 K": 1.6e-18, "450 K": 3.4e-17}, "its_activation_energy_near_300_K_eV": 0.08}}, "hole_capture": {"reaction": "N_O(0) + h⁺ → N_O(+1)", "centre": "neutral", "energy_released_eV": {"HSE06": 0.32, "DD-r²SCAN": 0.91, "HISS": 0.95, "r²SCAN": -0.42}, "barrier_on_the_curves_eV": {"DD-r²SCAN": 0.01, "HISS": 0.02}, "Marcus's_barrier_eV": {"HSE06": 0.14, "DD-r²SCAN": 0.02, "HISS": 0.04}, "absorbed_light_that_frees_the_carrier_eV": {"HSE06": 1.65, "DD-r²SCAN": 2.4, "HISS": 2.58, "r²SCAN": 0.36}, "doubts_on_the_cross_section": "The coupling along the line is very weak, as it is where symmetry forbids it, so other vibrations, or a band just past the edge, may carry the capture.", "direct_multiphonon_cross_section_at_300_K_cm²": {"HSE06": 2.4e-19, "DD-r²SCAN": 1.9e-17, "HISS": 1.3e-17}, "its_range_among_the_hybrids_in_decades": 1.9, "in_HSE06": {"coupling_eV_per_u½Å": 0.0009, "coupling_taken_at": "N_O(+1)", "Sommerfeld_factor_at_300_K": 1.0, "coefficient_at_300_K_cm³_per_s": 2.3e-12, "cross_section_cm²": {"150 K": 5.6e-20, "450 K": 5e-19}, "its_activation_energy_near_300_K_eV": 0.05}}, "agreement_between_methods": {"the_level_lies": {"in the gap's lower half": "HSE06, DD-r²SCAN and HISS", "outside the gap": "r²SCAN"}, "the_lower_barrier_on_the_curves_is": {"the hole's": "HSE06, DD-r²SCAN and HISS"}, "the_electron's_capture_is": {"inverted": "HSE06, DD-r²SCAN and HISS"}, "the_hole's_capture_is": {"not inverted": "HSE06, DD-r²SCAN and HISS"}, "range_of_λ_among_the_hybrids_as_percent_of_its_mean": 23}, "atoms_in_HSE06": {"orbital_that_takes_the_carrier": "By Löwdin's projections at x = 0.5 and one k-point, which can make like atoms differ, it has 53% on N1 (mostly p), 5% on O1 (mostly p) and 5% on O3 (mostly p), and 4% on the half of the atoms that is furthest from the defect.", "bonds_and_near_distances_that_change_most_Å_from_+1_to_0": ["Sn3–N1 2.434 → 2.111", "Sn3–O7 1.985 → 2.045", "Sn4–O2 2.100 → 2.042", "Sn1–O6 1.974 → 2.030", "Sn2–N1 2.166 → 2.111", "O4–Sn5 2.108 → 2.064"], "columns": "atom | place at x = 0, in Å from the defect's middle | move to x = 1, in Å | moments at x = 0 and 1, in μB | Bader charges likewise", "nearest_atoms": ["N1 | 0.00 0.00 0.00 | 0.07 0.07 -0.16 | 1.50 0.82 | -0.71 -1.12", "Sn1 | -1.51 -1.51 -0.18 | 0.09 0.09 0.02 | 0.04 0.03 | 2.60 2.58", "Sn2 | 1.09 1.09 1.52 | -0.07 -0.06 -0.06 | 0.05 0.03 | 2.60 2.58", "Sn3 | 1.11 1.12 -1.85 | -0.09 -0.09 0.07 | 0.06 0.03 | 2.57 2.58", "O1 | -0.46 -2.29 1.42 | -0.01 -0.03 0.03 | 0.06 0.01 | -1.29 -1.32", "O2 | 1.93 1.93 -0.17 | 0.03 0.02 0.01 | 0.02 0.00 | -1.29 -1.32", "O3 | -2.30 -0.46 1.42 | -0.02 -0.01 0.03 | 0.06 0.01 | -1.29 -1.32", "O4 | -0.45 2.41 -1.73 | -0.01 0.06 -0.03 | 0.04 0.01 | -1.30 -1.32", "O5 | 2.42 -0.43 -1.73 | 0.05 -0.01 -0.03 | 0.04 0.01 | -1.30 -1.32", "O6 | -2.91 -2.90 -0.16 | 0.06 0.05 0.00 | 0.00 0.00 | -1.32 -1.32", "O7 | 1.97 1.97 -3.43 | -0.03 -0.04 0.06 | 0.00 0.00 | -1.31 -1.31", "Sn4 | 3.41 3.42 -0.16 | -0.02 -0.02 0.00 | 0.00 0.00 | 2.63 2.63", "Sn5 | -1.39 3.37 -3.36 | 0.01 0.02 0.00 | 0.00 0.00 | 2.63 2.63"]}, "curves_in_HSE06": {"columns": "x | Q in u½Å | the cell's energy in eV above its own minimum, of N_O(+1) | of N_O(0). Brackets mark a point that the curve leaves out, as one charge's electrons are changing their state there or before it, and a dash one that wasn't obtained.", "points": ["-1.96 | -5.88 | 2.602 | –", "-1.45 | -4.33 | 1.403 | (4.428)", "-0.96 | -2.86 | 0.605 | (3.424)", "-0.47 | -1.42 | 0.146 | 2.107", "0.00 | 0.00 | 0.000 | 1.047", "0.25 | 0.75 | 0.039 | 0.615", "0.50 | 1.50 | 0.154 | 0.287", "0.75 | 2.25 | 0.338 | 0.075", "1.00 | 3.00 | (0.505) | 0.000", "1.34 | 4.02 | (0.657) | 0.167", "1.64 | 4.92 | (1.108) | 0.633", "1.92 | 5.76 | (1.899) | 1.440", "2.19 | 6.57 | (3.094) | 2.649"]}, "host_crystal": {"primitive_cell_Å": ["0.0000 0.0000 3.2007", "4.7596 0.0000 0.0000", "0.0000 4.7596 0.0000"], "supercell_matrix": [[-2, 2, -1], [2, -1, -2], [-2, -2, 1]], "nearest_image_Å": 12.4, "means_over_directions_in_r²SCAN": {"optical_permittivity": 4.12, "static_permittivity": 11.2, "mean_longitudinal_optical_phonon_meV": 79}, "masses_of_one_band_and_valley_in_HSE06": {"electron": {"density_of_states": 0.23, "harmonic_mean": 0.23}, "hole": {"density_of_states": 1.4, "harmonic_mean": 1.4}}}, "notes_on_the_results": {"notes_with_values_in_HSE06_unless_they_name_another_method": ["N_O(+1) is never the lowest charge (a negative U), by at least 0.47 eV: +4 and 0 are equal at 0.79 eV from the valence band's edge.", "In r²SCAN the level lies outside the gap, so one of the two charges would give up its carrier to a band.", "In r²SCAN the two states didn't keep one localised orbital and their own minima along the line, so there are no curves."]}, "run_times": ["HSE06 relaxation and search for lower electronic states in our DFT code, 3 runs (120 atoms): 19 to 25 s each on one H100.", "HSE06 in our DFT code: both charges' relaxations, the points of both curves, and the searches for lower electronic states (120 atoms): 163 s on one H100.", "HSE06 relaxation of the perfect supercell, and band edges in the primitive cell, in our DFT code (120 atoms): 16 s on one H200.", "HSE06 electron–phonon couplings with the band edges in our DFT code (120 atoms): 71 s on one H100.", "DD-r²SCAN in our DFT code: both charges' relaxations, the points of both curves, and the searches for lower electronic states (120 atoms): 257 s on one H100.", "DD-r²SCAN relaxation of the perfect supercell, and band edges in the primitive cell, in our DFT code (120 atoms): 12 s on one H200.", "HISS in our DFT code: both charges' relaxations, the points of both curves, and the searches for lower electronic states (120 atoms): 235 s on one H100.", "HISS relaxation of the perfect supercell, and band edges in the primitive cell, in our DFT code (120 atoms): 22 s on one H200.", "r²SCAN in our DFT code: both charges' relaxations, the points of both curves, and the searches for lower electronic states (120 atoms): 730 s on 32 vCPUs (AMD EPYC 9755).", "r²SCAN relaxation of the perfect supercell, and band edges in the primitive cell, in our DFT code (120 atoms): 14 s on 32 vCPUs (Intel Xeon)."]}